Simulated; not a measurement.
{"formula": "BaIr2Ga9", "space_group": "P6/mmm", "property": "electric field gradients and quadrupole couplings", "method": {"name": "r²SCAN", "program": "dft", "known_error": "In our tests on 74 crystals, 83 quadrupole couplings of various elements lay typically 10% from the measured ones, and within 25% four times in five, though small ones can be far off."}, "notes": ["Spin–orbit coupling is left out, which can move the gradients at and beside Ir. In our tests it moved some heavy elements' by next to nothing, and Bi's in Bi₂Se₃ by over half."], "caution": "Some of these results are doubtful; see the notes after them.", "structure": {"cell": {"a": 8.126, "c": 4.03}, "sites": [["Ba", "1a", 0, 0, 0], ["Ir", "2c", "1/3", "2/3", 0], ["Ga", "3f", 0.5, 0, 0], ["Ga", "6m", 0.2064, 0.4128, 0.5]], "relaxed_in": "r²SCAN", "starting_structure": "a calculated one from the Alexandria database"}, "values": {"sites": null}, "ground_state": {"method": "r²SCAN", "program": "dft", "energy_above_hull_meV_per_atom": 13, "magnetic_order": "none"}, "notes_on_the_results": {"notes": ["The gradients are for atoms at rest. Vzz is the tensor's principal value of largest size, in 10²¹ V/m², and η its asymmetry. C_Q is the size of eQVzz/h, for ¹⁹¹Ir, which has spin 3/2 and Q = +816 mb (Stone, IAEA, INDC(NDS)-0833, 2021). A site's number counts its element's sites in the structure's order. None is given as a value, since a gradient at Ir didn't settle.", "The gradient at Ir didn't settle, since its Vzz of about +0.01 changes by 0.43 on a coarser mesh of k-points.", "Vzz at other sites: Ba −0.92, Ga1 −22.4, Ga2 +3.24.", "At another element's site that isn't called unsure, a coarser mesh of k-points may change the gradient by up to a quarter, or by 0.04 × 10²¹ V/m² where it is small."]}, "run_times": {"this_property": ["r²SCAN single point with electric field gradients (12 atoms, 1,024 k-points, 800 eV cutoff): 55 s on 16 vCPUs (AMD EPYC).", "r²SCAN single point with electric field gradients (12 atoms, 432 k-points, 800 eV cutoff): 84 s on 4 vCPUs (AMD EPYC).", "Together these used 20 vCPU-minutes."]}}